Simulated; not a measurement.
{"title": "A matched pair for the selective deposition of ZnO: ZnEt₂, with no inhibitor, on Mo(110) and on Al₂O₃", "precursor": "ZnEt₂ [diethylzinc]", "series": ["Selective deposition: each precursor, with no inhibitor, on two surfaces. The first is bare Mo(110), and the second is amorphous Al₂O₃ with 7.2 OH per nm²"], "method": "Plane-wave PAW DFT, on periodic slabs. Learned potentials quenched any glass and proposed the poses and paths, and r²SCAN+rVV10 refined the lowest, so it gives the structures, bond lengths and charges. The other functionals' energies are single points on those structures, with hybrids only where the slab has a gap. A lower pose or path may exist, and only a few sorts of first reaction were searched.", "known_errors": "Such calculations failed our test of whether they predict a measured selectivity. A kinetic rule, which we fixed beforehand, turned their energies into a call of growth on one surface, on the other, or with no selectivity. It was right for 22 of 50 published cases (44%), where always saying “no selectivity” is right for 25. Of the 25 selective cases it got 6 and had 3 backwards, and it called 9 of the other 25 selective. Where all the functionals agreed it was right for 19 of 38. On 24 further cases it got 11, as does that same guess. This tests the slabs, the energies and that rule together, and says nothing of any one energy's accuracy. The simpler comparisons of rates that are given here weren't tested themselves, and neither they nor the methods' agreement should be read as a forecast of whether or where a film grows. Each surface is one small, ideal patch, which is taken to stay as it is. A rate is that of the most reactive site that was found, however scarce, so a face with few such sites can seem as reactive as one with many. Steps, grain boundaries, dirt, later reactions, the precursor's decomposition in the gas and the growth of nuclei are left out, so a ratio of first steps' rates isn't a film's selectivity. This method's transition states missed our check against measurements: r²SCAN+rVV10 put 18 of 19, mostly of small molecules on silicon and metals, lower against the gas than experiments do, and was off by 0.38 eV on average (76% of their mean size, or 3.7 decades in a rate at 250 °C), and rev-vdW-DF2 by 0.30 eV (59%). A second check judged r²SCAN+rVV10's mean errors by pass marks that we fixed beforehand. Its measurements are mostly of small molecules, and its desorptions mostly of weakly bound ones, near 200 K. The 55 free-energy barriers to desorption from metals were 22% off, mostly too high, which passes, but is no better than guessing one value for all (rev-vdW-DF2 was 30% off, mostly too low, and misses). Without Au and Ag r²SCAN+rVV10's error is 32%, which would miss. The 31 on bare oxides and graphite were 18% off, which passes (rev-vdW-DF2 was 29% off, and misses). The 20 prefactors of desorption were 1.5 decades off, mostly too high, which only just passes, but is no better than guessing one value for all. The 16 free-energy barriers to a first reaction on metals were 26% off, mostly too low, which misses (rev-vdW-DF2 was 26% off, mostly too low, and misses). The 14 free-energy barriers to a layer's decomposition on metals were 51% off, mostly too high, which misses, and is no better than guessing one value for all (rev-vdW-DF2 was 50% off, and misses). The worst was four times too high, in a perfect layer that left its fragments no free site, and 3 more layers gave no value. The 10 chances that a precursor reacts at a collision were 4.2 decades off, too high in 8, which misses, and is no better than guessing one value for all (rev-vdW-DF2 was 4.0 decades off, too high in 8, and misses). About half of those references are our estimates from the dose that saturates a face, whereas the calculation is for its best site. The 12 chances that H₂ or CH₄ reacts at a collision with a metal were 1.6 decades off, too high in 12, which passes (rev-vdW-DF2 was 1.0 decades off, too high in 10, and passes). The 43 full layers' densities were 27% off, which misses. On metals the outcome was right for 42 of 43 molecules that react on heating, and 18 of 27 that leave whole, which misses. Another 5 of its slowest cases hadn't ended. No rate was checked for a precursor of Mo, Ru or Hf, on a native oxide, or for any precursor on a layer. The Al₂O₃ slab isn't in its lowest form. The values here count from the slab as it was prepared, unless they say otherwise.", "definitions": "Energies are electronic ones, in eV, with no zero-point term. A binding energy, a top and a reaction energy count from the surface and the molecule apart, and are negative where they lie lower. A reaction's top is its highest saddle, or what stands in for one, and its products may lie higher still. Its barrier is that top above the whole molecule's bound state, as it's given. No barrier was searched between that state and the gas or a path's start, so the desorption barrier is taken as the binding's size. A reaction's values are those of the site where its path was followed, and its product may lie lower at another. A table of the fastest reaction's rates takes each method's own fastest at each temperature. A star marks what is bound to the surface, and ·H a molecule or ligand that has taken up a hydrogen.", "rates": {"about": "Rates are by transition-state theory, from each named method's energies on r²SCAN+rVV10's structures, with a value for each temperature. The spread is the range of the methods' logarithms. rev-vdW-DF2 and optB88-vdW are close kin, so their agreement shows little. Gases are ideal, with their translation, rigid rotation, symmetry number and spin. Calculated vibrations are r²SCAN+rVV10's harmonic ones, of the whole molecule and of the surface's light atoms that it engages. A small imaginary one counts as real, and any under 50 cm⁻¹ is raised to that. Estimated vibrations come from a rule of ours, which turns a gas's rigid motions into soft vibrations and is fitted to calculated ones, so their prefactors are only typical ones. On 919 calculated states, most of them outside that fit, it misses the free energy's thermal part by 12% on average (about 13-fold in a rate at 280 °C), and by far more with bulky ligands, so it's shifted to match a like calculated state where there is one. Every site is taken to cover 0.2 nm², to match the calculated one, to ignore its neighbours and to trap each molecule that strikes it while it's empty. Desorption follows from that by detailed balance. “At once” marks a constant over kT/h, about 10¹³ s⁻¹, where this theory fails and no spread is given. A reaction's rate is how fast an unreacted site is converted for good, if that were its only reaction. A product can fall back until its by-product leaves, or until a further step uses it up, which is assumed to take a second. Only the time that a site spends unreacted is counted, so a rate can exceed that step's. An H atom that splits off an arriving molecule on a metal is assumed not to return. The rate includes the wait for a molecule, so it can't exceed the collisions, and methods that all reach that limit may still differ on the barrier. Tunnelling, other conformers and a weakly bound molecule's free gliding are left out, so the spread isn't the whole error. These are single steps on an ideal face, and not rates of growth.", "celsius": [150, 250, 350], "pressures_Pa": {"precursor": 10}}, "surfaces": {"Mo(110)": {"is": "bare Mo(110)", "work_function_eV": {"r²SCAN+rVV10": 4.74}}, "Al₂O₃": {"is": "amorphous Al₂O₃ with 7.2 OH per nm²", "note": "This is one patch of 1.1 nm² of one glass, whose sites differ from each other and from other patches'.", "slab's_band_edges_from_the_vacuum_eV": {"r²SCAN+rVV10": {"highest_filled": -6.72, "lowest_empty": -2.14}, "HSE06-D3(BJ)": {"highest_filled": -7.6, "lowest_empty": -1.92}}}}, "precursor_on_the_clean_surfaces": {"Mo(110)": {"cell": "1.12 nm², 64 atoms before the gas, 3×3 k-points and 510 eV", "whole_molecule": {"held_by": "4 bonds between its Zn and the face's Mo and 1 bond between its C and the face's Mo", "shortest_distances_Å": {"its Zn to the face's Mo": 2.58, "its C to the face's Mo": 2.37}, "its_most_stretched_bond": "Zn–C, by 15%", "bader_charge_of_the_bound_molecule_e": -0.44, "binding_energy_eV": {"r²SCAN+rVV10": -2.04, "rev-vdW-DF2": -1.68, "optB88-vdW": -1.68, "spread": "0.36 eV (18%)"}, "vibrations": "calculated", "desorption": {"log10_prefactor_per_second_at_250_C": 17.2, "log10_rate_constant_per_second": {"r²SCAN+rVV10": [-6.7, -2.1, 1.0], "rev-vdW-DF2": [-2.4, 1.4, 3.9], "optB88-vdW": [-2.4, 1.4, 3.9], "spread": [4.3, 3.5, 2.9]}}}, "fastest_reaction_by_r²SCAN+rVV10_at_250_C": {"equation": "ZnEt₂ → C₄H₉Zn* + H*, by C–H scission", "doubts": ["Some of these results are doubtful; see the notes after them."], "sort": "scission of one of its C–H bonds", "lengths_at_its_top_Å": {"C–H, parting": 1.66}, "bader_charge_of_the_gas's_atoms_at_its_end_e": -1.33, "barrier_eV": {"r²SCAN+rVV10": 0.32, "rev-vdW-DF2": 0.26, "optB88-vdW": 0.28, "spread": "0.06 eV (19%)"}, "top_eV": {"r²SCAN+rVV10": -1.72, "rev-vdW-DF2": -1.42, "optB88-vdW": -1.4, "spread": "0.32 eV (19%)"}, "reaction_energy_eV": {"r²SCAN+rVV10": -3.25, "rev-vdW-DF2": -2.85, "optB88-vdW": -2.74, "spread": "0.51 eV (16%)"}, "vibrations": "calculated and estimated", "log10_prefactor_per_second_at_250_C": 13.3, "notes_on_the_results": {"doubts": ["In its product's settled form a further bond (Zn–C) is 37% longer than in the gas, and so has all but parted.", "Its reaction energy is that of a lower form of the product, to which no way was calculated."]}}, "log10_rate_of_the_fastest_reaction_per_site_per_second": {"r²SCAN+rVV10": [4.4, 4.3, 4.3], "rev-vdW-DF2": [4.4, 4.3, 4.3], "optB88-vdW": [4.4, 4.3, 4.3], "spread": [0.0, 0.0, 0.0]}, "other_reactions": [{"equation": "ZnEt₂ → ZnEt* + Et*", "doubts": ["Some of these results are doubtful; see the notes after them."], "r²SCAN+rVV10": {"top_eV": -2.01, "reaction_energy_eV": -2.75}, "notes_on_the_results": {"doubts": ["Its saddle is very loose, or another motion's."]}}, {"equation": "ZnEt₂ → ZnC₂H₅* + C₂H₅*", "no_result": "DFT followed it, but its top, its product or its rate was unsound, so its values are left out. As calculated it wasn't clearly faster than those that are given, though it might be."}]}, "Al₂O₃": {"cell": "1.11 nm², 111 atoms before the gas, 1×1 k-points and 540 eV", "whole_molecule": {"held_by": "no bond or hydrogen bond, going by distances", "shortest_distances_Å": {"its Zn to the face's O": 2.32}, "bader_charge_of_the_bound_molecule_e": -0.03, "binding_energy_eV": {"r²SCAN+rVV10": -1.12, "rev-vdW-DF2": -0.85, "optB88-vdW": -1.09, "HSE06-D3(BJ)": -1.15, "ωB97M-V": -1.15, "spread": "0.30 eV (27%)"}, "vibrations": "calculated", "desorption": {"log10_prefactor_per_second_at_250_C": 17.3, "log10_rate_constant_per_second": {"r²SCAN+rVV10": [5.1, 7.4, 9.0], "rev-vdW-DF2": [8.2, 10.0, 11.1], "optB88-vdW": [5.3, 7.7, 9.2], "HSE06-D3(BJ)": [4.7, 7.1, 8.7], "ωB97M-V": [4.7, 7.1, 8.7], "spread": [3.5, 2.9, 2.4]}}}, "fastest_reaction_by_r²SCAN+rVV10_at_250_C": {"equation": "O–H* + ZnEt₂ → O–ZnEt* + C₂H₆", "sort": "exchange of its Et with the face's O–H", "lengths_at_its_top_Å": {"O–H, parting": 1.21, "Zn–C, parting": 2.09, "H–C, forming": 1.48, "Zn–O, forming": 2.74}, "barrier_eV": {"r²SCAN+rVV10": 0.41, "rev-vdW-DF2": 0.43, "optB88-vdW": 0.47, "HSE06-D3(BJ)": 0.51, "ωB97M-V": 0.59, "spread": "0.18 eV (44%)"}, "top_eV": {"r²SCAN+rVV10": -0.71, "rev-vdW-DF2": -0.42, "optB88-vdW": -0.63, "HSE06-D3(BJ)": -0.64, "ωB97M-V": -0.57, "spread": "0.29 eV (41%)"}, "reaction_energy_with_the_by_product_in_the_gas_eV": {"r²SCAN+rVV10": -2.03, "rev-vdW-DF2": -1.79, "optB88-vdW": -1.94, "HSE06-D3(BJ)": -2.0, "ωB97M-V": -2.0, "spread": "0.24 eV (12%)"}, "desorption_barrier_of_the_by_product_eV": {"r²SCAN+rVV10": 0.32, "rev-vdW-DF2": 0.2, "optB88-vdW": 0.34, "HSE06-D3(BJ)": 0.31, "ωB97M-V": 0.33, "spread": "0.14 eV (44%)"}, "vibrations": "calculated", "log10_prefactor_per_second_at_250_C": 12.0}, "log10_rate_of_the_fastest_reaction_per_site_per_second": {"r²SCAN+rVV10": [4.4, 4.3, 4.1], "rev-vdW-DF2": [3.9, 3.0, 2.4], "optB88-vdW": [4.4, 4.2, 3.9], "HSE06-D3(BJ)": [4.4, 4.3, 3.9], "ωB97M-V": [4.3, 4.1, 3.5], "spread": [0.5, 1.3, 1.7]}, "other_reactions": [{"equation": "ZnEt₂ → ZnEt* + Et*", "doubts": ["Its top is the highest structure on the lowest way through all that DFT's search calculated, and may be no true saddle."], "r²SCAN+rVV10": {"top_eV": -0.09, "reaction_energy_eV": -0.31}, "notes_on_the_results": {"doubts": ["At 250 °C its product mostly falls back."]}}]}}, "comparison": {"about": "These are calculated steps on ideal slabs, and no forecast of whether or where a film grows, even where the methods agree. A rule that we built on such steps called 22 of 50 published cases of selective deposition rightly (44%), where always saying “no selectivity” gets 25. What follows comes from the same states as the rates above. The precursor's uptake is how often an empty site gains it for at least a second. Where the bound molecule stays that long, every collision is assumed to count, less any that a calculated saddle before that state turns back. Otherwise it's the collisions times the chance of its likeliest reaction that leaves its central atom there. It has a range where a product can fall back or carry that atom off, or where the whole molecule, if it ignored its neighbours, would fill most sites but leaves within a second, as the further step that uses that state up takes a second or no time. Where r²SCAN+rVV10 has a by-product leave within that second, its calculated exit is the further step, and gives no range.", "log10_of_the_precursor's_uptake_on_Mo(110)_over_that_on_Al₂O₃": {"r²SCAN+rVV10": [0.0, 0.0, 0.1], "rev-vdW-DF2": [0.5, 1.3, 1.9], "optB88-vdW": [0.0, 0.1, 0.4], "spread": [0.5, 1.3, 1.8]}, "at_250_C": "By r²SCAN+rVV10, on Mo(110) the precursor binds by 2.0 eV and stays, and is assumed to be taken up at every collision, which is an upper limit, as any barrier on its way in is left out. On Al₂O₃ the precursor is taken up by reacting (O–H* + ZnEt₂ → O–ZnEt* + C₂H₆), at about 10^4 s⁻¹. Its calculated uptake is within tenfold on the two by r²SCAN+rVV10 and optB88-vdW, but at least tenfold faster on Mo(110) by rev-vdW-DF2. It's over 1 s⁻¹ on both by all 3 methods."}, "run_times": {"about": "Measured hours of all the calculations that this pair draws on, most of which other records share. A card is a GPU.", "programs": ["dft", "dft", "PET-MAD-S 1.6.0", "simple-dftd3 1.7"], "r²SCAN+rVV10": {"core_hours": 395.1}, "rev-vdW-DF2": {"core_hours": 30.85}, "optB88-vdW": {"core_hours": 30.55}, "HSE06-D3(BJ)": {"core_hours": 23.66, "card_hours": 0.01}, "ωB97M-V": {"core_hours": 36.42, "card_hours": 0.01}, "searches, and other runs": {"core_hours": 121.81, "card_hours": 0.07}}}